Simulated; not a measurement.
{"formula": "IrPS", "space_group": "P2_13", "property": "point defect", "of": {"defect": "S vacancy"}, "method": {"name": "r²SCAN supercell at one k-point, searched from several starting structures in PBEsol, corrected for its size, and set against HSE06's band edges", "program": "VASP 6.6.1, with our DFT code for the band edges and the permittivity, and pydefect 0.10.1 for the correction", "known_error": "Seven anion vacancies' levels were 0.6 eV from measured ones on average; formation energies were 0.5 eV off for Schottky and Frenkel pairs, nearly all in halides, and a like calculation of neutral oxygen vacancies was 0.8 eV off."}, "notes": ["The remaining notes are on the crystal's structure and ground state.", "The gap in r²SCAN is typically 20 to 30% too narrow, by our tests."], "caution": "Some of these results are doubtful; see the notes after them.", "values": {"host_band_gap_eV": 2.71, "stable_charges": [2, 1, 0, -1, -2], "transition_levels": [{"charges": "+2/+1", "above_valence_band_eV": 0.81, "below_conduction_band_eV": 1.9}, {"charges": "+1/0", "above_valence_band_eV": 0.96, "below_conduction_band_eV": 1.75}, {"charges": "0/-1", "above_valence_band_eV": 2.09, "below_conduction_band_eV": 0.62}, {"charges": "-1/-2", "above_valence_band_eV": 2.5, "below_conduction_band_eV": 0.21}], "formation_energy_with_fermi_level_at_valence_band_top_eV": {"+2": 1.19, "+1": 2.0, "0": 2.96, "-1": 5.05, "-2": 7.55}, "formation_energy_with_fermi_level_in_mid_gap_eV": 2.96, "growth_for_these_energies": {"favours_the_defect": "most", "chemical_potentials_from_elements_at_0_K_eV": {"S": -1.31}, "in_equilibrium_with": ["solid IrP₂ from the Materials Project", "solid Ir₂P from the Materials Project"]}, "opposite_growth": {"chemical_potentials_from_elements_at_0_K_eV": {"S": 0.0}, "in_equilibrium_with": ["elemental S"], "adds_to_formation_energy_eV": 1.31}, "unpaired_electrons": {"+2": 0, "+1": 1, "0": 0, "-1": 1, "-2": null}, "capture_of_a_carrier": {"charge_before": 1, "captures": "electron", "zero_phonon_line_eV": 1.75, "relaxation_energy_eV": 0.26, "mean_phonon_energy_meV": 27, "huang_rhys_factor": 9.8, "classical_barrier_to_nonradiative_capture_eV": 2.1, "emission_peak_if_radiative_eV": 1.49, "emission_width_at_300_K_eV": 0.29}}, "structure": {"cell": {"a": 5.667}, "sites": [["Ir", "4a", 0.2562, 0.2562, 0.2562], ["P", "4a", 0.8616, 0.8616, 0.8616], ["S", "4a", 0.64, 0.64, 0.64]], "relaxed_in": "r²SCAN", "starting_structure": "a calculated one from the Materials Project"}, "ground_state": {"method": "r²SCAN", "program": "our DFT code", "energy_above_hull_meV_per_atom": 14, "magnetic_order": "none"}, "notes_on_the_results": {"notes": ["Charges from +2 to −4 were calculated, in a supercell of 48 atoms whose images lie 9.8 Å apart. There, at one mean-value k-point, away from Γ, VASP relaxed 22 defect structures with PBEsol, and then, with r²SCAN, the best at each charge that the defect held. A relaxation stops, often at its first step in the second functional, once it is predicted to gain under 4 meV more in the first or 8 meV in the second, and that gain is counted. One that runs out of steps may have up to 50 meV left. The size correction (after Kumagai and Oba) uses a static permittivity of 15.6.", "Aligned by the mean electrostatic potential, HSE06's valence-band top lies 0.39 eV below r²SCAN's, and its conduction-band bottom 0.19 eV above r²SCAN's, whose gap is 2.13 eV with the supercell's settings. These values leave out spin–orbit coupling, which narrows the ground state's gap by 0.06 eV. Unless it is said below, a deep level stays put while those edges move, so its depth changes by that edge's shift.", "At a charge of 0, its nearest P (at first 2.18 Å away) moves about 0.25 Å inwards, and its 3 nearest Ir (at first 2.41 Å away) move about 0.05 Å outwards. At a charge of −1, with one unpaired electron and 42% of the atoms' spin on one P and one Ir, its nearest P (at first 2.18 Å away) moves about 0.25 Å inwards, and its 3 nearest Ir (at first 2.41 Å away) move by under 0.05 Å on average. At a charge of +1, with one unpaired electron and 68% of the atoms' spin on one P and three Ir, its nearest P (at first 2.18 Å away) moves about 0.05 Å inwards, and its 3 nearest Ir (at first 2.41 Å away) move about 0.05 Å outwards. At a charge of +2, its nearest P (at first 2.18 Å away) moves about 0.2 Å outwards, and its 3 nearest Ir (at first 2.41 Å away) move about 0.1 Å outwards. At a charge of −2, its nearest P (at first 2.18 Å away) moves about 0.25 Å inwards, and its 3 nearest Ir (at first 2.41 Å away) move about 0.05 Å outwards.", "At a charge of +1 the defect can capture an electron from the conduction-band bottom, which frees 1.75 eV. The atoms then move, by 1.7 amu^½ Å in mass-weighted distance, and give 0.26 eV to phonons, so the emission peaks at 1.49 eV. Of that relaxation, 0.02 eV is the correction for the cell's size, mostly for the ions' polarisation beyond it. The motion and its forces are only those within the cell. By the forces that set off that motion, the phonons' mean energy is 27 meV, and so the Huang–Rhys factor is 9.8. That makes the band 0.20 eV wide at half its height in the cold, and 0.29 eV at 300 K. The two states' parabolas cross 2.1 eV up, which is the classical barrier to capture without light. Any error in HSE06's gap passes into these energies. Stiff modes rule the phonons' mean energy, so the Huang–Rhys factor is a lower bound. In our tests in GaN, this method's emission peaks were 0.15 to 0.9 eV too low.", "The spin isn't settled, since with two unpaired electrons the charge of −2 lies only about 0.12 eV higher than with none. That near the conduction-band bottom, and at so high a charge, (−1/−2) may not lie in the gap at all, given the error of the correction for the cell's size.", "These numbers aren't settled, and are only for information. With the Fermi level at the valence-band top, the formation energy came out at 10.50 eV at a charge of −3 and 13.92 eV at −4.", "The charge +1 is stable by only 0.08 eV, which is within this method's error, so it may not be stable at all. Each charge's spin was chosen at a k-point that splits degenerate levels, and in PBEsol unless another came close there, so a higher one may be the true one. In such a compound of Ir, HSE06's gap may be too wide as well as too narrow, and the levels' depths err with it. The edges' error also passes into the formation energies of charged states, and of those with a shallow or localised carrier.", "The remaining notes are on the crystal's structure and ground state.", "The crystal lies 14 meV per atom above another structure of this formula, one built by analogy with a form of IrSbS, in space group Pca2_1."]}, "run_times": {"this_property": ["Our DFT code, r²SCAN single point (12 atoms, 54 k-points): 9 s on 4 vCPUs (Intel Xeon).", "Our DFT code, HSE06 single point with band energies (12 atoms, 54 k-points, bands at 5 k-points): 49 s on 16 vCPUs (AMD EPYC).", "Our DFT code, r²SCAN single point with band energies (12 atoms, 5×5×5 k-mesh, bands at 4 k-points): 8 s on 4 vCPUs (Intel Xeon).", "Our DFT code, r²SCAN DFPT Γ-point phonons, permittivity and Born charges with their ground state (12 atoms, 5×5×5 k-mesh, further k-points of its own for the field's response): 25 s on 16 vCPUs (AMD EPYC).", "pydefect, finite-size charge corrections, 29 runs: 2 to 3 s each on 4 vCPUs (AMD EPYC), summing to 71 s.", "Its runs, timed or not, include those on the perfect crystal, and any on an element, but not those behind its hull of competing phases."]}}